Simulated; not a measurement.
{"formula": "GdMo16O44", "space_group": "P1", "property": "a calculation that gave no result", "of": {"calculation": "an absorption spectrum", "settings": {"gap": "HSE06", "wavelength": 589, "thickness": 500}}, "method": {"name": "an absorption spectrum, for the crystal as relaxed in r²SCAN+U (U = 2.7 eV on Mo)", "program": "dft"}, "notes": ["Those differ slightly, which adds to the error of any difference between the runs, and can by itself fail a check.", "The remaining notes are on the crystal's structure and ground state.", "The gap in r²SCAN+U may be too narrow, but a U on Mo or W can also open a gap in a crystal that is really a metal.", "r²SCAN+U can choose the wrong magnetic order, or give one to a crystal that really has none.", "With a U, an order of the d orbitals can distort a crystal far more than it really does."], "structure": {"cell": {"a": 10.869, "b": 10.948, "c": 11.119, "alpha": 90.39, "beta": 118.63, "gamma": 119.74}, "sites": [["Gd", "1a", 0, 0, 0], ["Mo", "1a", 0.19, 0.3315, 0.6195], ["Mo", "1a", 0.2328, 0.5767, 0.387], ["Mo", "1a", 0.2477, 0.6239, 0.859], ["Mo", "1a", 0.2663, 0.8304, 0.1475], ["Mo", "1a", 0.2776, 0.8632, 0.6227], ["Mo", "1a", 0.2928, 0.129, 0.8618], ["Mo", "1a", 0.3003, 0.1479, 0.4406], ["Mo", "1a", 0.3133, 0.4376, 0.1442], ["Mo", "1a", 0.6854, 0.5577, 0.8537], ["Mo", "1a", 0.7017, 0.8483, 0.5596], ["Mo", "1a", 0.7131, 0.1258, 0.3746], ["Mo", "1a", 0.7131, 0.8744, 0.1362], ["Mo", "1a", 0.7319, 0.1666, 0.8489], ["Mo", "1a", 0.7588, 0.3736, 0.1448], ["Mo", "1a", 0.7712, 0.4246, 0.6111], ["Mo", "1a", 0.8056, 0.6671, 0.3724], ["O", "1a", 0.009, 0.4829, 0.2572], ["O", "1a", 0.0445, 0.7771, 0.498], ["O", "1a", 0.086, 0.8316, 0.0824], ["O", "1a", 0.1709, 0.086, 0.2523], ["O", "1a", 0.1766, 0.007, 0.9235], ["O", "1a", 0.1868, 0.2091, 0.7566], ["O", "1a", 0.2027, 0.1879, 0.5095], ["O", "1a", 0.2263, 0.4589, 0.497], ["O", "1a", 0.2258, 0.4776, 0.7425], ["O", "1a", 0.2297, 0.4977, 0.9966], ["O", "1a", 0.2414, 0.4468, 0.2562], ["O", "1a", 0.2459, 0.2556, 0.0799], ["O", "1a", 0.2634, 0.7197, 0.4985], ["O", "1a", 0.2672, 0.765, 0.0021], ["O", "1a", 0.2709, 0.7537, 0.7485], ["O", "1a", 0.2735, 0.7131, 0.2566], ["O", "1a", 0.3097, 0.0293, 0.7517], ["O", "1a", 0.3223, 0.0064, 0.5012], ["O", "1a", 0.4511, 0.0148, 0.2515], ["O", "1a", 0.4591, 0.4364, 0.7483], ["O", "1a", 0.4956, 0.6877, 0.4962], ["O", "1a", 0.502, 0.2709, 0.009], ["O", "1a", 0.5023, 0.3103, 0.5013], ["O", "1a", 0.5071, 0.7298, 0.9906], ["O", "1a", 0.5385, 0.5593, 0.2453], ["O", "1a", 0.5429, 0.9842, 0.743], ["O", "1a", 0.6852, 0.9938, 0.5049], ["O", "1a", 0.6881, 0.9674, 0.2446], ["O", "1a", 0.7246, 0.2861, 0.7438], ["O", "1a", 0.7358, 0.2503, 0.2462], ["O", "1a", 0.7359, 0.2776, 0.5015], ["O", "1a", 0.7389, 0.2331, 0.9996], ["O", "1a", 0.7524, 0.7387, 0.9195], ["O", "1a", 0.7589, 0.5533, 0.7426], ["O", "1a", 0.7668, 0.4933, 0.9993], ["O", "1a", 0.7737, 0.5392, 0.5012], ["O", "1a", 0.7779, 0.521, 0.2515], ["O", "1a", 0.7964, 0.8094, 0.4871], ["O", "1a", 0.8252, 0.8007, 0.2426], ["O", "1a", 0.8281, 0.9979, 0.0728], ["O", "1a", 0.8313, 0.9052, 0.7473], ["O", "1a", 0.9092, 0.1619, 0.9057], ["O", "1a", 0.9669, 0.2264, 0.5003], ["O", "1a", 0.9909, 0.5164, 0.741]], "relaxed_in": "r²SCAN+U (U = 2.7 eV on Mo)", "starting_structure": "a calculated one from the Open Quantum Materials Database"}, "ground_state": {"method": "r²SCAN+U", "program": "dft", "energy_above_hull_meV_per_atom": 2, "magnetic_order": "ferrimagnetic"}, "notes_on_the_results": {"notes": ["The electrons settled in another state when the spectrum was calculated.", "The remaining notes are on the crystal's structure and ground state.", "The crystal's relaxation began in space group R-3 with 61 atoms in the primitive cell, and didn't keep that symmetry.", "Against the structure on which the magnetic orders were first compared, the lowest one's relaxation shifts atoms by up to 0.10 Å."]}, "run_times": {"this_calculation": ["HSE06 single point with band energies (61 atoms, 8 k-points, bands at 1 k-point, spin-polarised): 2.3 min on 32 vCPUs (AMD EPYC).", "PBEsol+U single point, 2 runs (61 atoms, 4 k-points, spin-polarised): 21 to 70 s each on 4 vCPUs.", "PBEsol+U search for the lowest filling of the orbitals (61 atoms, 4 k-points, spin-polarised, light settings): 4.5 min on 16 vCPUs (AMD EPYC).", "HSE06 single point with band energies, with its SCF unconverged (61 atoms, 8 k-points, bands at 1 k-point, spin-polarised): 5.7 min on 32 vCPUs (AMD EPYC).", "HSE06 single point with band energies (61 atoms, 8 k-points, bands at 1 k-point, spin-polarised): 19 min on 32 vCPUs (AMD EPYC).", "r²SCAN+U single point with independent-particle optics (61 atoms, 48 k-points, 24-point k-mesh for the optics, 545 bands, k·p interpolation between the k-points, spin-polarised): 8.6 min on 16 vCPUs (AMD EPYC).", "r²SCAN+U single point with independent-particle optics (61 atoms, 48 k-points, 1 k-point for the optics, 171 empty bands, spin-polarised): 40 min on 16 vCPUs (AMD EPYC).", "Together these used 28 vCPU-hours."]}}